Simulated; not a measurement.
{"formula": "Cu2NiAlS4", "space_group": "C2", "property": "altermagnetism and spin splitting", "method": {"name": "r²SCAN", "program": "dft", "known_error": "Its classing of a given order agreed with a second analysis for all 137 antiferromagnets in our tests, so it is as sure as the calculated order and structure."}, "notes": ["The remaining notes are on the crystal's structure and ground state.", "Without a U, r²SCAN can turn an insulating sulfide or selenide with moments into a metal, as r²SCAN did GaV₄S₈ in our tests, though most such metals had no gap in HSE06 either.", "r²SCAN can give a metal moments that are too large, or that the real one lacks, and can choose the wrong order."], "structure": {"cell": {"a": 11.707, "b": 5.223, "c": 10.432, "beta": 116.58}, "sites": [["Cu", "4c", 0.2484, 0, 0.1255], ["Cu", "4c", 0.2481, 0.4986, 0.3757], ["Ni", "4c", 0.0114, 0.9983, 0.7551], ["Al", "2a", 0, 0.5113, 0], ["Al", "2b", 0, 0.4869, 0.5], ["S", "4c", 0.1216, 0.2375, 0.4311], ["S", "4c", 0.1218, 0.7593, 0.1918], ["S", "4c", 0.1245, 0.257, 0.9394], ["S", "4c", 0.1253, 0.7439, 0.6835]], "relaxed_in": "r²SCAN", "starting_structure": "a calculated one from the Alexandria database"}, "values": {"is_altermagnet": false, "largest_spin_moment_within_a_sphere_μB": 1.27}, "ground_state": {"method": "r²SCAN", "program": "dft", "energy_above_hull_meV_per_atom": 32, "magnetic_order": "antiferromagnetic"}, "notes_on_the_results": {"notes": ["In the calculated order, spins are opposed in 1/4 of the Ni–Ni pairs at 5.22 Å and in none at 6.21 Å. The real crystal's pattern can be another.", "It isn't an altermagnet, since a translation takes one spin's atoms to the other's, which makes the two spins' bands the same at every k-point. None of the orders that were searched is one.", "The remaining notes are on the crystal's structure and ground state.", "The crystal's relaxation began in space group I-42m with 8 atoms in the primitive cell, and didn't keep that symmetry."]}}